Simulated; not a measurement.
{"material": "Pmc2₁ ScAlN₂(110) [wurtzite (10-10)] on Ia-3 AgSbF₆(110)", "family": "junctions of semiconductors and insulators", "design": {"substrate": "AgSbF6", "film": "ScAlN2", "fit": 1}, "method": "One abrupt interface between two stoichiometric slabs in vacuum, at 0 K, with the film strained to the substrate. Indices are on the axes of each space group's standard setting. Each crystal was relaxed beforehand in r²SCAN+rVV10 in VASP. The learned potential PET-MAD ranked its faces and endings, and with D3 chose the arrangement, and but for magnetic metals and some other magnets set the film's thinning and inner displacements and each slab's far face, which DFT holds as they are. r²SCAN+rVV10 in our DFT code (PAW, 480 eV, dipole correction) relaxed up to 6 Å on each side of the interface, and the same atoms of each slab alone, for up to three pairs of endings. The values are those of the pair with the highest work of separation less the cost of its two cuts, which is the potential's less what the bare slabs gain in DFT. Band edges are those of the unstrained bulk crystals in HSE06, plus any spin–orbit shift from r²SCAN in VASP, lined up by the atoms' potentials in each slab's middle, and followed to the interface along any field there.", "check_against_measurements": {"summary": "The valence offsets were compared with published measurements on 103 pairs, whatever face was measured, and the conduction offsets on 40, many of them derived from measured gaps. They were 0.91 and 0.93 eV off (root mean square). Half of the valence offsets were within 0.38 eV, but 19 missed by over 1 eV, and the worst by 3.9 eV. Sorted afterwards, those with a face that is said to be made neutral by a partly filled plane, or with a warning of a field, did no better than predicting no change, and those with a gap of over 6 eV were about 1.2 eV off. The work and the dipole are unchecked. About a fifth of the library was added after this comparison: most of its magnets, ordered alloys and semimetals, every crystal of over 24 atoms, and those with Pr, Nd or a noble gas.", "properties": {"valence offset": {"bar": "missed, with a mean error in a change of 0.92 eV, against a bar of 0.35 and 1.76 for predicting no change", "least_change_taken_as_resolved": "0.95 eV"}, "conduction offset": {"bar": "missed, with a mean error in a change of 0.70 eV, against a bar of 0.35 and 1.42 for predicting no change", "least_change_taken_as_resolved": "0.95 eV"}}}, "warnings": ["Only those faces of AgSbF₆ that have small cells were tried, so it may have one of lower energy.", "ScAlN₂ is a small ordered cell, which stands for a crystal whose mixed atoms are usually disordered. Its gap and band edges may differ from a random one's by a few tenths of an eV.", "Nothing tests how far the two crystals would react in time, or whether this interface could be grown. Other faces, endings or oxygen contents can give very different values."], "caution": "Some of these results are doubtful; see the notes after them.", "substrate": {"formula": "AgSbF6", "space_group": "Ia-3", "lattice_lengths_A": [9.587, 9.587, 9.587], "face": "(110)", "cells_in_the_ending": 1, "outer_planes_before_relaxing": "F, F₂ at 0.5 Å, F₂ at 1.3 Å, Ag₂Sb₂F at 1.7 Å (the cut goes through a plane of F₃, and leaves it partly filled, with F)", "on_the_relaxed_bare_face": "each element's outermost atom lies at a depth of 0.0 Å for F, 1.8 Å for Sb and 2.0 Å for Ag", "hse06_gap_eV": 3.34, "r2scan_rvv10_gap_without_spin_orbit_coupling_eV": 2.0, "spin_orbit_coupling_included": true, "bare_ionisation_energy_eV": 9.08, "bare_electron_affinity_eV": 5.74}, "film": {"formula": "ScAlN2", "space_group": "Pmc2_1", "lattice_lengths_A": [3.322, 5.916, 4.934], "face": "(110)", "cells_in_the_ending": 1, "outer_planes_before_relaxing": "ScAlN₂, ScAlN₂ at 1.0 Å, ScAlN₂ at 3.0 Å", "on_the_relaxed_bare_face": "each element's outermost atom lies at a depth of 0.0 Å for Sc, 0.1 Å for N and 0.5 Å for Al", "note": "The lattice lengths are the unstrained crystal's, and the bare levels the strained film's.", "hse06_gap_eV": 4.21, "r2scan_rvv10_gap_without_spin_orbit_coupling_eV": 3.37, "spin_orbit_coupling_included": false, "bare_ionisation_energy_eV": 5.24, "bare_electron_affinity_eV": 1.03}, "fit": "2 cells of ScAlN₂(110) on 1 of AgSbF₆(110), with [1-11] along [1-1-1], in 65.0 Å² and 208 atoms; the film is strained by −0.1% and −2.8% in the plane and +1.7% along its normal", "values": {"valence_offset_eV": 1.39, "conduction_offset_eV": 2.27, "work_of_separation_J_per_m2": 1.23, "shortest_distance_across_A": 1.89, "interface_dipole_eV": -2.44, "alignment": "staggered (type II), with the lower conduction edge in AgSbF₆ and the higher valence edge in ScAlN₂"}, "standard_errors": {}, "definitions": {"valence_offset_eV": "The film's valence edge less the substrate's.", "conduction_offset_eV": "The film's conduction edge less the substrate's.", "work_of_separation_J_per_m2": "The energy to part the interface into two relaxed slabs, with the film still strained.", "shortest_distance_across_A": "The shortest distance between an atom of the substrate and one of the film.", "interface_dipole_eV": "How far joining raises the film's levels against the substrate's, from where a common vacuum level puts them."}, "search": ["the learned potential PET-MAD, with D3's dispersion, relaxed 32 placings, and has a work of separation of 1.36 J/m² for this one", "AgSbF₆ ends, before relaxing and in one cell of its face, in F, F₂ at 0.5 Å, F₂ at 1.3 Å, Ag₂Sb₂F at 1.7 Å (the cut goes through a plane of F₃, and leaves it partly filled, with F)", "ScAlN₂ ends, before relaxing and in one cell of its face, in ScAlN₂, ScAlN₂ at 1.0 Å, ScAlN₂ at 3.0 Å", "ScAlN₂'s indices are on its ordered cell's axes, and its (110) is the (10-10) face of its parent wurtzite"], "other_endings": [], "bonding": "shortest distance across 1.89 Å (Al–F, the film's atom first); contacts within 1.17 times their covalent radii and 0.7 Å of both atoms' shortest: Al–F 3.1 per nm² at 1.89–1.90 Å, Sc–F 3.1 per nm² at 2.20–2.25 Å, N–Ag 6.2 per nm² at 2.24–2.50 Å, Al–Ag 3.1 per nm² at 2.76 Å", "structure": {"cell_A": [[8.303, 0.0, 0.0], [-2.768, 7.828, 0.0], [0.0, 0.0, 56.0]], "symbols": "F F F F F F Ag Ag Sb Sb F F F F F F F F F F F F Ag Ag Sb Sb F F F F F F F F F F F F Ag Ag Sb Sb F F F F F F F F F F F F Ag Ag Sb Sb F F F F F F F F F F F F Ag Ag Sb Sb F F F F F F F F F F F F Ag Ag Sb Sb F F F F F F N Sc Al N N Al Sc N N Sc Al N N Al Sc N N Sc Al N N Al Sc N N Sc Al N N Al Sc N N Sc Al N N Al Sc N N Sc Al N N Al Sc N N Sc Al N N Al Sc N N Sc Al N N Al Sc N N Sc Al N N Al Sc N N Sc Al N N Al Sc N N Sc Al N N Al Sc N N Sc Al N N Al Sc N N Sc Al N N Al Sc N N Sc Al N N Al Sc N", "substrate_atoms": 96, "positions_from_the_learned_potential_A": [[0.07, 5.85, 7.58], [5.53, 2.81, 7.95], [4.97, 0.15, 8.36], [6.12, 5.53, 9.05], [-0.12, 3.69, 9.19], [7.21, 1.08, 9.27], [1.14, 1.67, 9.93], [3.84, 6.22, 9.62], [5.38, 1.67, 9.42], [-0.3, 5.57, 9.39], [3.55, 2.15, 9.65], [-0.41, 7.45, 9.7], [1.57, 5.63, 9.83], [5.88, 3.04, 10.64], [5.26, 0.48, 10.94], [5.4, 7.19, 11.2], [-0.65, 5.33, 11.25], [1.64, 3.37, 11.55], [3.86, 4.9, 11.76], [-0.57, 1.71, 12.37], [1.79, 0.5, 12.6], [3.9, 2.43, 12.71], [6.61, 3.87, 12.85], [4.17, 0.06, 13.07], [2.75, 3.93, 12.98], [5.53, 7.83, 12.99], [1.64, 5.46, 13.21], [3.73, 7.33, 13.34], [6.08, 6.11, 13.58], [1.64, 2.94, 14.17], [3.89, 4.46, 14.41], [6.08, 2.29, 14.58], [0.14, 0.62, 14.77], [0.14, 7.11, 14.93], [-0.54, 4.49, 15.18], [3.73, 1.89, 15.77], [5.67, 0.09, 16.01], [1.8, 5.32, 16.12], [4.15, 5.87, 16.37], [1.38, 1.96, 16.37], [0.0, 5.87, 16.37], [5.54, 1.96, 16.37], [-1.8, 6.43, 16.62], [5.4, 3.82, 16.73], [7.34, 2.02, 16.97], [0.54, 7.25, 17.56], [-0.14, 4.63, 17.8], [2.63, 3.29, 17.97], [5.0, 1.62, 18.16], [4.41, 7.28, 18.32], [1.12, 0.97, 18.57], [2.23, 5.64, 19.15], [4.57, 4.41, 19.4], [-1.64, 6.31, 19.51], [4.15, -0.0, 19.76], [-1.38, 3.91, 19.76], [0.0, -0.0, 19.76], [2.77, 3.91, 19.76], [7.18, 1.51, 20.01], [0.96, 3.42, 20.12], [3.31, 2.19, 20.36], [4.41, 6.86, 20.95], [1.12, 0.54, 21.19], [0.54, 6.21, 21.36], [2.91, 4.54, 21.55], [5.67, 3.2, 21.71], [5.0, 0.57, 21.96], [-1.61, 6.01, 23.04], [0.27, 4.16, 22.97], [7.38, 1.42, 22.94], [1.5, 2.15, 22.81], [4.49, 5.34, 23.03], [5.57, 1.94, 23.16], [0.29, 6.05, 23.25], [3.77, 2.61, 23.4], [2.86, 0.1, 23.46], [2.17, 6.07, 23.51], [6.1, 3.37, 24.3], [5.39, 0.85, 24.68], [4.19, 6.73, 25.06], [0.14, 5.82, 25.13], [1.07, 2.96, 25.24], [3.49, 4.12, 25.72], [7.15, 0.57, 27.45], [0.93, 0.1, 25.77], [3.31, 1.43, 26.16], [6.8, 3.86, 28.05], [1.13, 7.82, 28.03], [2.34, 2.98, 26.62], [5.22, 6.83, 26.61], [1.52, 4.53, 27.52], [3.95, 5.92, 27.64], [6.14, 5.2, 26.27], [1.2, 1.99, 27.73], [3.64, 3.05, 28.16], [-1.85, 6.9, 28.19], [0.17, 5.46, 48.3], [-1.04, 3.84, 48.42], [4.56, 5.97, 47.91], [5.48, 7.44, 48.27], [0.09, 2.45, 47.45], [7.25, 0.93, 47.43], [-1.13, 6.78, 47.37], [5.68, 4.64, 47.26], [1.54, 4.6, 45.46], [0.22, 2.87, 45.41], [5.82, 4.95, 45.33], [-1.49, 6.54, 45.32], [4.22, 5.44, 44.52], [3.05, 3.94, 44.46], [0.17, 5.84, 44.37], [6.93, 3.74, 44.33], [-2.68, 7.6, 42.53], [4.33, 5.85, 42.51], [-1.19, 4.02, 42.42], [-0.17, 5.61, 42.37], [5.53, 4.5, 41.57], [4.37, 3.02, 41.51], [1.49, 4.92, 41.43], [-0.05, 2.82, 41.4], [-1.36, 6.66, 39.59], [5.66, 4.91, 39.56], [0.14, 3.08, 39.48], [1.16, 4.68, 39.42], [6.86, 3.56, 38.62], [5.7, 2.08, 38.56], [0.05, 0.07, 38.48], [4.05, 5.79, 38.45], [-0.03, 5.72, 36.64], [-1.32, 3.97, 36.62], [4.23, 6.06, 36.53], [5.25, 7.65, 36.48], [-0.12, 2.63, 35.68], [7.03, 1.14, 35.62], [-1.39, 6.96, 35.54], [5.37, 4.86, 35.51], [1.31, 4.78, 33.71], [0.02, 3.01, 33.67], [5.54, 5.13, 33.6], [-1.74, 6.72, 33.53], [3.98, 5.6, 32.7], [2.81, 4.13, 32.68], [-0.05, 6.0, 32.64], [6.68, 3.9, 32.66], [5.34, 7.79, 30.76], [4.08, 5.99, 30.66], [-1.45, 4.15, 30.76], [-0.38, 5.71, 30.62], [5.33, 4.62, 29.84], [4.16, 3.23, 29.95], [1.29, 5.09, 29.61], [-0.42, 2.89, 29.8], [5.7, 1.54, 48.3], [1.73, 7.75, 48.42], [1.79, 2.05, 47.91], [2.72, 3.53, 48.27], [2.85, 6.37, 47.45], [1.71, 4.85, 47.43], [4.41, 2.86, 47.37], [2.91, 0.72, 47.26], [7.07, 0.68, 45.46], [2.99, 6.79, 45.41], [3.06, 1.03, 45.33], [4.05, 2.63, 45.32], [1.45, 1.53, 44.52], [0.29, 0.03, 44.46], [5.71, 1.93, 44.37], [1.4, 7.65, 44.33], [2.85, 3.69, 42.53], [1.56, 1.94, 42.51], [4.35, 0.11, 42.42], [5.37, 1.7, 42.37], [2.76, 0.59, 41.57], [-1.16, 6.93, 41.51], [7.03, 1.01, 41.43], [2.72, 6.73, 41.4], [4.18, 2.75, 39.59], [2.89, 1.0, 39.56], [2.91, 7.0, 39.48], [6.69, 0.76, 39.42], [1.32, 7.48, 38.62], [0.16, 5.99, 38.56], [2.82, 3.98, 38.48], [1.28, 1.88, 38.45], [5.5, 1.81, 36.64], [4.22, 0.06, 36.62], [1.46, 2.14, 36.53], [2.48, 3.74, 36.48], [2.65, 6.54, 35.68], [1.49, 5.05, 35.62], [4.15, 3.04, 35.54], [2.6, 0.94, 35.51], [6.84, 0.87, 33.71], [2.79, 6.93, 33.67], [2.77, 1.21, 33.59], [3.8, 2.8, 33.53], [1.22, 1.69, 32.68], [0.04, 0.22, 32.68], [5.48, 2.09, 32.62], [1.15, 7.82, 32.65], [2.58, 3.88, 30.76], [1.31, 2.07, 30.63], [4.09, 0.25, 30.76], [5.14, 1.81, 30.6], [2.56, 0.68, 29.83], [-1.38, 7.12, 29.97], [6.8, 1.13, 29.59], [2.38, 6.85, 29.79]], "relaxed_positions_A": [[0.07, 5.85, 7.58], [5.53, 2.81, 7.95], [4.97, 0.15, 8.36], [6.12, 5.53, 9.05], [-0.12, 3.69, 9.19], [7.21, 1.08, 9.27], [1.14, 1.67, 9.93], [3.84, 6.22, 9.62], [5.38, 1.67, 9.42], [-0.3, 5.57, 9.39], [3.55, 2.15, 9.65], [-0.41, 7.45, 9.7], [1.57, 5.63, 9.83], [5.88, 3.04, 10.64], [5.26, 0.48, 10.94], [5.4, 7.19, 11.2], [-0.65, 5.33, 11.25], [1.64, 3.37, 11.55], [3.86, 4.9, 11.76], [-0.57, 1.71, 12.37], [1.79, 0.5, 12.6], [3.9, 2.43, 12.71], [6.61, 3.87, 12.85], [4.17, 0.06, 13.07], [2.75, 3.93, 12.98], [5.53, 7.83, 12.99], [1.64, 5.46, 13.21], [3.73, 7.33, 13.34], [6.08, 6.11, 13.58], [1.64, 2.94, 14.17], [3.89, 4.46, 14.41], [6.08, 2.29, 14.58], [0.14, 0.62, 14.77], [0.14, 7.11, 14.93], [-0.54, 4.49, 15.18], [3.73, 1.89, 15.77], [5.67, 0.09, 16.01], [1.8, 5.32, 16.12], [4.15, 5.87, 16.37], [1.38, 1.96, 16.37], [0.0, 5.87, 16.37], [5.54, 1.96, 16.37], [-1.8, 6.43, 16.62], [5.4, 3.82, 16.73], [7.34, 2.02, 16.97], [0.54, 7.25, 17.56], [-0.14, 4.63, 17.8], [2.63, 3.29, 17.97], [5.0, 1.62, 18.16], [4.41, 7.28, 18.32], [1.12, 0.97, 18.57], [2.23, 5.64, 19.15], [4.57, 4.41, 19.4], [-1.64, 6.31, 19.51], [4.15, 0.0, 19.76], [-1.38, 3.91, 19.76], [0.0, 0.0, 19.76], [2.77, 3.91, 19.76], [7.18, 1.51, 20.01], [0.96, 3.42, 20.12], [3.31, 2.19, 20.36], [4.41, 6.86, 20.95], [1.12, 0.54, 21.19], [0.54, 6.21, 21.36], [2.91, 4.54, 21.55], [5.67, 3.2, 21.71], [5.0, 0.57, 21.96], [-1.64, 5.98, 22.93], [0.25, 4.13, 22.9], [7.36, 1.41, 22.93], [1.46, 2.08, 22.9], [4.44, 5.26, 23.17], [5.56, 1.94, 23.16], [0.25, 6.0, 23.23], [3.76, 2.59, 23.36], [2.84, 0.05, 23.47], [2.11, 6.02, 23.54], [6.08, 3.38, 24.28], [5.37, 0.85, 24.66], [4.18, 6.74, 25.08], [0.04, 5.73, 25.09], [1.15, 2.97, 25.21], [3.54, 4.08, 25.69], [7.16, 0.58, 27.45], [0.92, 0.07, 25.74], [3.3, 1.4, 26.17], [6.82, 3.83, 28.03], [1.19, 7.79, 28.02], [2.37, 2.97, 26.63], [5.22, 6.83, 26.63], [1.57, 4.53, 27.5], [3.94, 5.92, 27.64], [6.08, 5.18, 26.27], [1.19, 1.99, 27.7], [3.66, 3.03, 28.14], [-1.84, 6.89, 28.18], [0.17, 5.47, 48.32], [-1.04, 3.85, 48.43], [4.55, 5.98, 47.92], [5.48, 7.46, 48.29], [0.09, 2.47, 47.46], [7.25, 0.95, 47.45], [-1.13, 6.79, 47.38], [5.67, 4.65, 47.27], [1.54, 4.61, 45.47], [0.22, 2.89, 45.42], [5.82, 4.96, 45.34], [-1.49, 6.56, 45.34], [4.22, 5.46, 44.54], [3.05, 3.96, 44.47], [0.17, 5.86, 44.39], [6.93, 3.76, 44.34], [-2.69, 7.62, 42.55], [4.33, 5.87, 42.52], [-1.19, 4.04, 42.44], [-0.17, 5.63, 42.38], [5.53, 4.52, 41.58], [4.37, 3.03, 41.52], [1.49, 4.94, 41.44], [-0.05, 2.83, 41.41], [-1.36, 6.68, 39.6], [5.66, 4.93, 39.57], [0.14, 3.1, 39.49], [1.16, 4.69, 39.44], [6.86, 3.58, 38.63], [5.7, 2.09, 38.58], [0.05, 0.08, 38.5], [4.04, 5.81, 38.47], [-0.03, 5.74, 36.66], [-1.32, 3.99, 36.63], [4.23, 6.07, 36.55], [5.25, 7.67, 36.49], [-0.12, 2.64, 35.69], [7.03, 1.16, 35.63], [-1.39, 6.97, 35.55], [5.37, 4.87, 35.52], [1.29, 4.8, 33.72], [0.01, 3.04, 33.68], [5.54, 5.15, 33.61], [-1.74, 6.74, 33.54], [3.97, 5.63, 32.71], [2.8, 4.15, 32.69], [-0.06, 6.03, 32.64], [6.67, 3.92, 32.66], [5.32, 7.81, 30.77], [4.07, 6.02, 30.67], [-1.47, 4.19, 30.77], [-0.4, 5.74, 30.62], [5.31, 4.65, 29.85], [4.15, 3.26, 29.97], [1.27, 5.11, 29.6], [-0.44, 2.93, 29.79], [5.7, 1.56, 48.32], [1.72, 7.77, 48.43], [1.79, 2.07, 47.92], [2.72, 3.55, 48.29], [2.85, 6.38, 47.46], [1.71, 4.86, 47.45], [4.41, 2.88, 47.38], [2.91, 0.74, 47.27], [7.07, 0.7, 45.47], [2.99, 6.8, 45.42], [3.05, 1.05, 45.34], [4.05, 2.65, 45.34], [1.45, 1.54, 44.54], [0.28, 0.04, 44.47], [5.71, 1.95, 44.39], [1.4, 7.67, 44.34], [2.85, 3.7, 42.55], [1.56, 1.95, 42.52], [4.34, 0.12, 42.44], [5.36, 1.72, 42.38], [2.76, 0.6, 41.58], [-1.16, 6.95, 41.52], [7.03, 1.02, 41.44], [2.72, 6.75, 41.41], [4.18, 2.76, 39.6], [2.89, 1.01, 39.57], [2.9, 7.01, 39.49], [6.69, 0.78, 39.44], [1.32, 7.49, 38.63], [0.16, 6.01, 38.58], [2.82, 4.0, 38.5], [1.28, 1.9, 38.47], [5.5, 1.83, 36.66], [4.21, 0.08, 36.63], [1.46, 2.16, 36.55], [2.48, 3.75, 36.49], [2.65, 6.56, 35.69], [1.49, 5.07, 35.63], [4.15, 3.06, 35.55], [2.6, 0.96, 35.52], [6.83, 0.89, 33.72], [2.78, 6.96, 33.69], [2.77, 1.24, 33.61], [3.79, 2.83, 33.54], [1.21, 1.72, 32.7], [0.03, 0.24, 32.69], [5.48, 2.12, 32.63], [1.14, 7.84, 32.66], [2.55, 3.9, 30.76], [1.29, 2.1, 30.65], [4.07, 0.28, 30.77], [5.12, 1.84, 30.61], [2.54, 0.72, 29.84], [-1.39, 7.16, 29.99], [6.78, 1.16, 29.59], [2.35, 6.87, 29.78]], "largest_force_eV_per_A": 0.055}, "notes_on_the_results": {"warnings": ["AgSbF₆'s bare levels, and so the dipole, are those of its partly filled plane, and may be far from a real surface's. So may the line-up, where the crystals hardly bond.", "The joined cell has rearranged, moving an atom of F in AgSbF₆ by 2.0 Å, and another search could end elsewhere.", "The crystals have begun to react or mix, and the values include that. These atoms have lost at least half of their shortest bonds to their own crystal, and are bonded to the other: 2 Ag of AgSbF₆ (from F to N).", "AgSbF₆ relaxed to a volume 6% under that of the measured structure from which it started."]}, "run_times": ["structure search with the learned potential PET-MAD and D3 (208 atoms): 913 s on 16 vCPUs (AMD EPYC).", "r²SCAN+rVV10 potentials and edges of a bulk crystal in our DFT code, 2 runs (8 to 32 atoms): 4 to 9 s each on 16 vCPUs (AMD EPYC).", "HSE06 band edges of a bulk crystal in our DFT code (32 atoms): 10 s on 60 vCPUs (AMD EPYC).", "HSE06 band edges of a bulk crystal in our DFT code (8 atoms): 5 s on 16 vCPUs (AMD EPYC).", "r²SCAN+rVV10 relaxation of a slab in our DFT code, 3 runs (96 to 208 atoms): 55 to 1,618 s each on 16 vCPUs (AMD EPYC, Intel Xeon).", "r²SCAN+rVV10 single point of a slab in our DFT code, 3 runs (96 to 208 atoms): 100 to 1,149 s each on 16 vCPUs (Intel Xeon)."]}